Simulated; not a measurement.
{"formula": "LaAlTe3", "space_group": "C2/m", "property": "spin–orbit splittings at the band edges", "method": {"name": "r²SCAN with spin–orbit coupling", "program": "dft", "known_error": "In our tests on 11 semiconductors with no atom heavier than tellurium, r²SCAN's split-off energies were typically 5% under the measured ones (in Carrier and Wei, arXiv:cond-mat/0403409), while its gaps are usually too narrow, and its spin splittings have had only one test against measurement (Sakano et al., arXiv:1205.3005)."}, "notes": ["The bands, and so the gap, were made self-consistent with spin–orbit coupling, with no atom moved.", "The crystal has an inversion, which with time reversal keeps every level twofold, so no band's spins are split.", "Coordinates of k are in the reciprocal axes of the conventional cell.", "The remaining notes are on the crystal's structure and ground state.", "Without spin–orbit coupling, a narrow gap in r²SCAN+rVV10 of a compound of Sb, Te, Hg or Tl can be too wide as well as too narrow."], "values": {"r²SCAN_gap_without_the_coupling_eV": 1.02, "r²SCAN_gap_with_the_coupling_eV": 0.95, "valence_top_at": "Γ", "conduction_bottom_at": "near k = (0.08, 0, 0.02)", "valence_spin_splitting_meV": 0, "valence_spin_splitting_coefficient_α_eV_Å": 0, "conduction_spin_splitting_meV": 0, "conduction_spin_splitting_coefficient_α_eV_Å": 0}, "structure": {"cell": {"a": 13.844, "b": 9.915, "c": 4.786, "beta": 90.35}, "sites": [["La", "4i", 0.233, 0, 0.7628], ["Al", "4g", 0, 0.3128, 0], ["Te", "4i", 0.3976, 0, 0.2605], ["Te", "8j", 0.1415, 0.1972, 0.2606]], "relaxed_in": "r²SCAN+rVV10", "starting_structure": "a calculated one from the Alexandria database"}, "ground_state": {"method": "r²SCAN+rVV10", "program": "dft", "energy_above_hull_meV_per_atom": 68, "magnetic_order": "none"}, "notes_on_the_results": {"notes": ["Without the coupling, neither edge is a threefold level that lies clear of the other bands, so no split-off energy is given."]}, "run_times": {"this_property": ["r²SCAN single point, 2 runs (10 atoms): 11 s (32 k-points) and 19 s (120 k-points) on 4 vCPUs (AMD EPYC).", "r²SCAN single point with band energies (10 atoms, 32 k-points, bands at 76 k-points): 11 s on 16 vCPUs (Intel Xeon).", "r²SCAN single point with band energies (10 atoms, 32 k-points, bands at 20 k-points): 14 s on 4 vCPUs (AMD EPYC).", "r²SCAN+SOC single point with band energies (10 atoms, 32 k-points, with a search for the band edges over many further k-points): 16 s on 16 vCPUs (AMD EPYC).", "Together these used 10 vCPU-minutes."]}}